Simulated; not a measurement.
{"formula": "TiAuZn", "space_group": "P6_3/mmc", "property": "relaxed structure and formation energy", "method": {"name": "r²SCAN", "program": "our DFT code", "known_error": "On alloys and other crystals with few anions or none in our tests, it missed measured formation enthalpies by 0.05 eV per atom and volumes by 1.5% on average. Its competing phases and elements may have used any of our builds. Put on one zero, their energies agreed within 0.13 meV per atom in nine of ten, but about one magnetic run in fifty ended in another state."}, "notes": ["A learned potential took the relaxation's first steps, and DFT finished it. No distortion of lower symmetry was looked for, except any that an order of spins or orbitals brings, so the crystal may be unstable against one.", "The values with spin–orbit coupling rest on a further run, with no atom moved and the spins started along c. All the others leave it out. In our tests on six compounds, our DFT code and VASP differed by 0.01 eV per atom on average in the coupling's effect on the formation energy.", "The hull is built from a list of measured and predicted phases of these elements, in the same method. Most of those were relaxed by a learned potential and then loosely by DFT, which in a few left the potential's cell as it was.", "In our tests the cohesive energies of 22 transition metals missed by 0.4 eV per atom on average, and a compound carries its elements' errors in proportion.", "The states at the Fermi level are averaged over about 0.1 eV.", "The formation energy is relative to ω-Ti (lower in r²SCAN than its usual form), fcc Au and hcp Zn.", "Our list of phases has no other structure of this formula, so none was compared."], "caution": "Some of these results are doubtful; see the notes after them.", "structure": {"cell": {"a": 4.431, "c": 5.586}, "sites": [["Ti", "2a", 0, 0, 0], ["Au", "2c", "1/3", "2/3", 0.25], ["Zn", "2d", "1/3", "2/3", 0.75]], "relaxed_in": "r²SCAN", "before_relaxation": {"source": "a guess, made by putting other elements into another crystal's structure, and relaxing or resizing it with learned potentials", "space_group": "P6_3/mmc", "cell": {"a": 4.468, "c": 5.464}, "sites": [["Ti", "2a", 0, 0, 0], ["Au", "2c", "1/3", "2/3", 0.25], ["Zn", "2d", "1/3", "2/3", 0.75]]}}, "values": {"formation_energy_eV_per_atom": -0.401, "energy_above_hull_meV_per_atom": 0, "cohesive_energy_eV_per_atom": 3.59, "band_gap_eV": 0.0, "states_at_fermi_level_per_eV_per_atom": 0.52, "unenhanced_sommerfeld_coefficient_mJ_per_K2_per_mol_of_atoms": 1.22, "density_g_per_cm3": 10.85, "volume_Å3_per_atom": 15.83, "magnetic_order": "antiferromagnetic", "kind_of_order_is_decided_in_this_method": true, "net_moment_μB_per_formula_unit": 0.0, "formation_energy_with_spin_orbit_eV_per_atom": -0.431, "band_gap_with_spin_orbit_eV": 0.0, "states_at_fermi_level_with_spin_orbit_per_eV_per_atom": 0.53, "dimensions_of_bonding": 3, "is_polar": false, "nearest_neighbours_Å": {"Au–Zn": 2.56, "Ti–Ti": 2.79}, "neighbours": {"Ti": "2 Ti at 2.79 Å, 6 Au at 2.91 Å and 6 Zn at 2.91 Å", "Au": "5 Zn (3 at 2.56 and 2 at 2.79 Å) and 6 Ti at 2.91 Å", "Zn": "5 Au (3 at 2.56 and 2 at 2.79 Å) and 6 Ti at 2.91 Å"}, "shortest_distances_of_other_pairs_Å": {"Au–Au": 3.79, "Zn–Zn": 3.79}, "lowest_mixture_of_other_formulas": [{"formula": "TiZn2", "space_group": "P6_3/mmc", "share_of_atoms": 0.5, "formation_energy_eV_per_atom": -0.29, "structure_is_from": "the Materials Project"}, {"formula": "TiAu2", "space_group": "Cmcm", "share_of_atoms": 0.5, "formation_energy_eV_per_atom": -0.489, "structure_is_from": "our own calculations"}], "energy_above_that_mixture_meV_per_atom": -11}, "notes_on_the_results": {"notes": ["The relaxed crystal is itself among the listed phases, one built by analogy with a form of CeAuZn.", "Only some starts reach its moments, and DFT often gives such a metal moments that the real one lacks, so this one's may not be real.", "In its magnetic order, a distortion shifts atoms by up to 0.03 Å, which is averaged out in the structure that is given."]}, "run_times": {"relaxation_and_ground_state": ["The learned potential PET-MAD, first guess at the structure, which DFT may not use (6 atoms): 10 s on 4 vCPUs (Intel Xeon).", "Our DFT code, r²SCAN single point, 18 runs: from 5 s (6 atoms, 448 k-points, light settings) to 54 s (12 atoms, 224 k-points, spin-polarised, light settings) on 4 vCPUs (AMD EPYC), summing to 5.2 min.", "Our DFT code, r²SCAN single point, 5 runs (12 atoms, spin-polarised): from 13 s (224 k-points, light settings) to 58 s (864 k-points) on 16 vCPUs (AMD EPYC), summing to 2.2 min.", "Our DFT code, r²SCAN relaxation, 8 runs: from 10 s (6 atoms, 12×12×12 k-mesh, 5 steps) to 67 s (12 atoms, 288 k-points, spin-polarised, 9 steps) on 16 vCPUs (AMD EPYC), summing to 3.5 min.", "Our DFT code, r²SCAN relaxation, 2 runs (6 atoms): 13 s (567 k-points, 6 steps) and 18 s (1,089 k-points, 5 steps) on 4 vCPUs (AMD EPYC).", "Our DFT code, r²SCAN single point with band energies (12 atoms, 864 k-points, bands at 193 k-points, spin-polarised): 75 s on 16 vCPUs (AMD EPYC).", "Our DFT code, r²SCAN single point with density of states (12 atoms, 128 k-points, 1,024-point k-mesh for the density of states, spin-polarised): 39 s on 16 vCPUs (AMD EPYC).", "Our DFT code, r²SCAN+SOC single point with density of states (12 atoms, 128 k-points, 1,024-point k-mesh for the density of states): 77 s on 16 vCPUs (AMD EPYC).", "Together these used 2.8 vCPU-hours."]}}